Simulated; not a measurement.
{"formula": "Sr2RuIrO6", "space_group": "R-3", "property": "surface energy and work function", "of": {"face": "(1 0 -1 1)", "terminations": ["O, with SrO at 0.29 Å, O at 0.59 Å and Ru at 1.43 Å beneath it as cut", "Ir, with O at 0.87 Å beneath it as cut"]}, "method": {"name": "r²SCAN on a slab", "program": "dft", "known_error": "In our r²SCAN tests on four faces of Fe and Ni, work functions were 0.25 to 1.0 eV too low, and Fe's mean surface energy matched measurement; other magnets' are untested."}, "notes": ["The slab was started in the crystal's magnetic order, and no other was tried at the face.", "The surface stress is rough: in our test on one face of a metal, it went from 0.8 to 1.9 N/m with the mesh and the thickness.", "The moments are sizes, for each element's outermost atoms, however deep those lie. Each is within a sphere whose radius is about 0.4 of its atom's shortest bond, so a change in that bond at the face changes the value by that alone.", "The cut breaks 15.0 Sr–O (2.46 to 2.78 Å) and 11.3 Ir–O (2.03 Å) bonds per nm², for the two new faces together.", "The slab's two sides differ, so its energy and stress are their means, and any pair of numbers is in the order of the terminations.", "The slab is bare and stoichiometric. A learned potential (PET-OMat) chose its cut and starting positions, from which r²SCAN relaxed it, with its middle held. A reconstruction may have been missed, and no other thickness was tried.", "The values leave out spin–orbit coupling.", "The remaining notes are on the crystal's structure and ground state.", "The magnetic orders were compared without spin–orbit coupling, which is strong on Ru and Ir, and can change which is lowest.", "r²SCAN can choose the wrong magnetic order, or give one to a crystal that really has none."], "caution": "The crystal's structure or ground state is in some doubt; see the notes after the results.", "structure": {"cell": {"a": 5.638, "c": 13.304}, "sites": [["Sr", "6c", 0, 0, 0.2506], ["Ru", "3a", 0, 0, 0], ["Ir", "3b", 0, 0, 0.5], ["O", "18f", 0.0054, 0.4385, 0.7496]], "relaxed_in": "r²SCAN", "starting_structure": "a calculated one from the Alexandria database", "slab": {"atoms": 30, "thickness_A": 13.8, "surface_cell": {"a": 5.5, "b": 5.5, "gamma": 118.3}}}, "values": {"mean_surface_energy_J_per_m2": 1.52, "work_function_eV": [4.08, 4.57], "mean_tensile_surface_stress_averaged_over_directions_N_per_m": -2.3, "outer_atoms_move_out_from_slab_middle_A": [{"O": -0.27}, {"Ir": -0.7}], "moment_within_spheres_of_topmost_atoms_μB": [{"Ru": 1.26, "Ir": 0.69}, {"Ru": 0.77, "Ir": 0.04}], "their_moment_within_spheres_in_the_crystal_μB": [{"Ru": 1.33, "Ir": 0.32}, {"Ru": 1.33, "Ir": 0.32}]}, "ground_state": {"method": "r²SCAN", "program": "dft", "energy_above_hull_meV_per_atom": 26, "magnetic_order": "ferromagnetic"}, "notes_on_the_results": {"notes": ["Another cut of this face gives 1.52 J/m².", "The remaining notes are on the crystal's structure and ground state.", "Without a U, the gap in r²SCAN of a compound with moments on an open d shell can be several times too narrow."]}, "run_times": {"this_property": ["The learned potential PET-OMat, first guess at the structure, which DFT may not use (10 atoms): 9 s on 4 vCPUs (AMD EPYC).", "The learned potential PET-OMat, screening and relaxations of candidate slabs, 3 runs (at most 96 atoms): from 1.7 min (1 face) to 4.9 min (13 faces) on 16 vCPUs, summing to 8.3 min.", "r²SCAN relaxation in a fixed cell, 5 runs (spin-polarised, cell with vacuum): from 79 s (30 atoms, 49 k-points, 7 steps) to 20 min (60 atoms, 28 k-points, 17 steps) on 16 vCPUs, summing to 28 min.", "r²SCAN single point, 10 runs (spin-polarised): from 35 s (10 atoms, 1,610 k-points) to 3.9 min (60 atoms, 60 k-points, cell with vacuum) on 16 vCPUs, summing to 17 min.", "r²SCAN single point with band energies, 2 runs (spin-polarised, cell with vacuum): 3.4 min (60 atoms, 60 k-points, bands at 22 k-points) and 3.8 min (40 atoms, 70 k-points, bands at 29 k-points) on 16 vCPUs.", "Together these used 16 vCPU-hours.", "These runs were for 5 cuts of its faces together."]}}